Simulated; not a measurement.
{"formula": "EuTl3", "space_group": "Pm-3m", "property": "magnetic ground state among collinear orders", "method": {"name": "r²SCAN", "program": "dft", "known_error": "On compounds whose moments are Eu's in our tests, it told rightly whether a magnet has a net moment or is an antiferromagnet in 40 of 65, gave a net moment to 25 of the 51 antiferromagnets, and gave moments to all 6 that have no magnetic order. Its competing phases and elements may have used one too. Put on one zero, their energies agreed within 0.13 meV per atom in nine of ten, but about one magnetic run in fifty ended in another state."}, "notes": ["The moments are spins alone, and a site's is that within a sphere whose radius is about 0.4 of its atom's shortest bond.", "The values with spin–orbit coupling rest on a further run, with no atom moved and the spins started along c. All the others leave it out.", "r²SCAN puts Eu's filled 4f levels too high, which narrows the gap of a compound of divalent Eu or closes it, and its volume can be 5% too small.", "r²SCAN can choose the wrong magnetic order in a metal."], "caution": "Some of these results are doubtful; see the notes after them.", "values": {"magnetic_order": "antiferromagnetic", "kind_of_order_is_decided_in_this_method": true, "net_moment_μB_per_formula_unit": 0.0, "site_moments_μB": {"Eu": [6.92, -6.92]}, "with_spin_orbit": {"sizes_of_spin_moments_μB": {"Eu": 6.87}}, "without_it_on_the_same_k_points": {"sizes_of_spin_moments_μB": {"Eu": 6.93}}, "list_of_orders": [{"order": "the ground state's order (spins opposed in all of the Eu–Eu pairs at 4.85 Å)", "energy_meV_per_magnetic_atom": -16.3}, {"order": "spins opposed in 2/3 of the Eu–Eu pairs at 4.85 Å", "energy_meV_per_magnetic_atom": -13.1}, {"order": "parallel spins", "energy_meV_per_magnetic_atom": 0}, {"order": "spins opposed in 1/3 of the Eu–Eu pairs at 4.85 Å", "energy_meV_per_magnetic_atom": 3.1}]}, "structure": {"cell": {"a": 4.851}, "sites": [["Eu", "1a", 0, 0, 0], ["Tl", "3c", 0, 0.5, 0.5]], "relaxed_in": "r²SCAN", "starting_structure": "a calculated one from the Materials Project"}, "ground_state": {"method": "r²SCAN", "program": "dft", "energy_above_hull_meV_per_atom": 0}, "notes_on_the_results": {"notes": ["By their coarse meshes of k-points, the list's energies can be several meV off.", "Spins are opposed in all of the Eu–Eu pairs at 4.85 Å and in none at 6.86 Å. The spins form alternating (111) layers, 2.8 Å apart.", "This is the lowest state found from four collinear starts. The list's distances and energies, per Eu, are from rougher runs with fewer k-points, on the structure relaxed from parallel spins. With the full k-points, and relaxed only where that promised a gain, this state lies 11.9 meV per Eu below parallel spins. Relaxing this order promised next to no gain, so its structure is the one to which the parallel start relaxed."]}}